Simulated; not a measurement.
{"formula": "K3CmF8", "space_group": "I4/mmm", "property": "electric field gradients and quadrupole couplings", "method": {"name": "r²SCAN", "program": "dft", "known_error": "In our tests on 74 crystals, none a known magnet or with a U, 83 quadrupole couplings lay typically 10% from the measured ones, but small ones can be far off, and in four salts with nearly degenerate d orbitals Fe's Mössbauer splittings were mostly 1.6 to 3 times too large."}, "notes": ["The gradients are for atoms at rest. Vzz is the tensor's principal value of largest size. A coupling is the size of eQVzz/h, for the isotope's tabulated quadrupole moment Q (Stone, IAEA, INDC(NDS)-0833, 2021). A site's number counts its element's sites in the structure's order.", "Spin–orbit coupling is left out, which can move the gradients at and beside Cm. In our tests it moved some heavy elements' by next to nothing, and Bi's in Bi₂Se₃ by over half.", "The remaining notes are on the crystal's structure and ground state.", "Nearly all the compounds of Cm from which the hull is built are copies of like elements' compounds, so a missing competing phase is likelier than usual.", "A partly filled 5f shell has several states in r²SCAN, and a calculation can end in one that is up to 0.1 eV per atom above the lowest, with another gap and another ranking of the magnetic orders.", "The ground state's moments on curium are the spins alone, without the orbital moments that spin–orbit coupling brings. The real moments on curium, and their order, may be quite different, or they may vanish.", "r²SCAN puts the filled 5f levels of curium too high and the empty ones too low, so the real gap may be much wider than r²SCAN's, as it was by 1.5 to 2 eV in our tests of three dioxides.", "r²SCAN can choose the wrong magnetic order, or give one to a crystal that really has none."], "caution": "Some of these results are doubtful; see the notes after them.", "structure": {"cell": {"a": 5.884, "c": 11.757}, "sites": [["K", "2a", 0, 0, 0], ["K", "4d", 0, 0.5, 0.25], ["Cm", "2b", 0, 0, 0.5], ["F", "16m", 0.2146, 0.2146, 0.391]], "relaxed_in": "r²SCAN", "starting_structure": "a guess, made by putting other elements into another crystal's structure, with its cell estimated from like compounds, by learned potentials and a fit to DFT's volumes"}, "values": {"sites": {"K1": {"Vzz_1e21_V_per_m2": 2.24, "asymmetry": 0.77, "Vzz_axis": "along c", "isotope": "39K", "quadrupole_coupling_size_MHz": 3.27, "highest_NQR_line_MHz": 1.79}, "K2": {"Vzz_1e21_V_per_m2": -1.09, "asymmetry": 0.83, "Vzz_axis": "along c", "isotope": "39K", "quadrupole_coupling_size_MHz": 1.59, "highest_NQR_line_MHz": 0.879}, "Cm": {"Vzz_1e21_V_per_m2": null}, "F": {"Vzz_1e21_V_per_m2": 12.6, "asymmetry": 0.1}}}, "ground_state": {"method": "r²SCAN", "program": "dft", "energy_above_hull_meV_per_atom": 8, "magnetic_order": "ferromagnetic", "kind_of_order_is_decided_in_this_method": false}, "notes_on_the_results": {"notes": ["In 10²¹ V/m², Vzz comes out as −25.4 (asymmetry 0.84) at Cm. That isn't given as a value, since the f shell may be partly filled, and this calculation can't be relied on for which of its orbitals are filled.", "The gradients are those of the magnetic state, whose order, uneven filling of the orbitals or slight distortion can give a site a gradient or an asymmetry that the structure's symmetry forbids. Where it makes a site's atoms differ, the largest is given. Vzz runs from +7.5 to +12.6 at F. An NQR line leaves out the hyperfine field of that order, which would split it.", "Where the asymmetry is near 1, Vzz's sign and axis say little.", "The remaining notes are on the crystal's structure and ground state.", "The magnetic order is undecided, since the lowest states are too close to rank with confidence.", "A distortion to a lower symmetry strains the crystal by up to 0.5% and shifts atoms by up to 0.03 Å, which is averaged out in the structure that is given."]}, "run_times": {"this_property": ["r²SCAN single point with electric field gradients (12 atoms, 200 k-points, spin-polarised): 76 s on 4 vCPUs (Intel Xeon)."]}}